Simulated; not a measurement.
{"formula": "MnFe", "space_group": "Pmma", "property": "relaxed structure and formation energy", "method": {"name": "r²SCAN", "program": "dft", "known_error": "On magnetic metals in our tests, it missed measured formation enthalpies by 0.08 eV per atom and volumes by 2% on average."}, "notes": ["A learned potential took the relaxation's first steps, and DFT finished it. No distortion of lower symmetry was looked for, except any that an order of spins or orbitals brings, so the crystal may be unstable against one.", "The hull is built from a list of measured and predicted phases of these elements, in the same method. Most of those were relaxed by a learned potential and then loosely by DFT, which in a few left the potential's cell as it was.", "In our tests the cohesive energies of 22 transition metals missed by 0.4 eV per atom on average, and a compound carries its elements' errors in proportion.", "The states at the Fermi level are averaged over about 0.1 eV.", "The formation energy is relative to antiferromagnetic δ-Mn (lower in r²SCAN than its usual form) and ferromagnetic bcc Fe.", "r²SCAN puts the magnetic metals Cr, Fe and Co too low in energy beside many of their compounds, so one that has been made can seem unstable, most of all where that element is among its competing phases. In our tests, the formation energies of CoSb, Co₂P, Zr₂Co, HfCo₂, FeGe, FeSi and Cr₃Si lay about 0.1 to 0.2 eV per atom above measured ones, but those of Pt's alloys with Cr or Fe (CrPt₃, FePt, FePt₃ and Fe₃Pt) lay about as far below.", "r²SCAN can give a metal moments that are too large, or that the real one lacks, and can choose the wrong order.", "r²SCAN's large moments on Mn made several metals' volumes over 5% too large in our tests."], "caution": "Some of these results are doubtful; see the notes after them.", "structure": {"cell": {"a": 4.276, "b": 2.666, "c": 4.684}, "sites": [["Mn", "2e", 0.25, 0, 0.1477], ["Fe", "2f", 0.25, 0.5, 0.632]], "relaxed_in": "r²SCAN", "before_relaxation": {"source": "a calculated one from the Open Quantum Materials Database", "space_group": "Pmma", "cell": {"a": 3.904, "b": 2.468, "c": 4.253}, "sites": [["Mn", "2e", 0.25, 0, 0.1682], ["Fe", "2f", 0.25, 0.5, 0.671]]}}, "values": {"formation_energy_eV_per_atom": 0.138, "energy_above_hull_meV_per_atom": 138, "cohesive_energy_eV_per_atom": 3.81, "band_gap_eV": 0.0, "states_at_fermi_level_per_eV_per_atom": 0.57, "unenhanced_sommerfeld_coefficient_mJ_per_K2_per_mol_of_atoms": 1.35, "density_g_per_cm3": 6.89, "volume_Å3_per_atom": 13.35, "magnetic_order": "antiferromagnetic", "kind_of_order_is_decided_in_this_method": true, "net_moment_μB_per_formula_unit": 0.0, "dimensions_of_bonding": 3, "is_polar": false, "nearest_neighbours_Å": {"Fe–Fe": 2.47, "Mn–Mn": 2.55}, "neighbours": {"Mn": "4 Mn (2 at 2.55 and 2 at 2.67 Å) and 8 Fe (2 at 2.63, 4 at 2.72 and 2 at 2.76 Å) [anticuboctahedron]", "Fe": "4 Fe (2 at 2.47 and 2 at 2.67 Å) and 8 Mn (2 at 2.63, 4 at 2.72 and 2 at 2.76 Å) [anticuboctahedron]"}, "lowest_mixture_of_other_formulas": [{"formula": "Fe", "share_of_atoms": 0.5}, {"formula": "Mn", "share_of_atoms": 0.5}], "energy_above_that_mixture_meV_per_atom": 138}, "notes_on_the_results": {"notes": ["Another structure of this formula, one from the Materials Project in space group P4/mmm, lies 23 meV per atom below the crystal. That structure has a formation energy of 0.114 eV per atom and 13.0 Å³ per atom, and is listed with 2 atoms in its primitive cell. On its own mesh of k-points, that structure's gap is zero in r²SCAN (a full calculation may find another magnetic order).", "Against the structure on which the magnetic orders were first compared, the lowest one's relaxation strains the crystal by up to 2.9% and shifts atoms by up to 0.11 Å."]}, "run_times": {"relaxation_and_ground_state": ["The learned potential PET-OMat, first guess at the structure, which DFT may not use (4 atoms): 6 s on 4 vCPUs (AMD EPYC).", "r²SCAN single point, 24 runs (spin-polarised): from 25 s (4 atoms, 224 k-points) to 4.6 min (4 atoms, 1,120 k-points, light settings) on 4 vCPUs, summing to 30 min.", "r²SCAN single point, 11 runs (8 atoms, spin-polarised): from 12 s to 1.9 min (both of those: 420 k-points, light settings) on 16 vCPUs, summing to 5.7 min.", "r²SCAN relaxation, 5 runs (spin-polarised): from 41 s (8 atoms, 360 k-points, 8 steps) to 3.2 min (8 atoms, 360 k-points, 13 steps) on 16 vCPUs, summing to 9.5 min.", "r²SCAN relaxation (4 atoms, 672 k-points, spin-polarised, 2 steps): 81 s on 4 vCPUs (Intel Xeon).", "r²SCAN single point with band energies (8 atoms, 832 k-points, bands at 354 k-points, spin-polarised): 48 s on 16 vCPUs (AMD EPYC).", "Together these used 6.4 vCPU-hours."]}}